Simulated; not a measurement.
{"formula": "ZnGaAlO4", "space_group": "Imma", "property": "point defect", "of": {"defect": "Ga on Al's site"}, "method": {"name": "HSE06 supercell at one k-point, with the atoms held where r²SCAN left them after a search in PBEsol, and corrected for its size", "program": "VASP 6.6.1, with our DFT code for the band gap and the permittivities, and pydefect 0.10.1 for the correction"}, "notes": ["Charges from +2 to −2 were calculated, in a supercell of 84 atoms whose images lie 10.0 Å apart. There, at one mean-value k-point, away from Γ, VASP relaxed 15 defect structures with PBEsol, and then, with r²SCAN, the best at each charge that the defect held. A relaxation stops, often at its first step in the second functional, once it is predicted to gain under 4 meV more in the first or 8 meV in the second, and that gain is counted. One that runs out of steps may have up to 50 meV left. The size correction (after Kumagai and Oba) uses a static permittivity of 9.4 to 9.7 by axis.", "An electron that might trap itself beside it wasn't sought. Only the nearest neighbours are listed, so longer bonds may be left out.", "The remaining notes are on the crystal's structure and ground state.", "The gap in r²SCAN is typically 20 to 30% too narrow, by our tests."], "caution": "Some of these results are doubtful; see the notes after them.", "values": {"host_band_gap_eV": 5.1, "stable_charges": [0], "further_charges_may_be_stable": true, "transition_levels": []}, "structure": {"cell": {"a": 5.76, "b": 5.835, "c": 8.22}, "sites": [["Zn", "4e", 0, 0.25, 0.6266], ["Ga", "4a", 0, 0, 0], ["Al", "4c", 0.25, 0.25, 0.25], ["O", "8h", 0, 0.0309, 0.2414], ["O", "8i", 0.2298, 0.25, 0.0176]], "relaxed_in": "r²SCAN", "starting_structure": "a calculated one from the Alexandria database"}, "ground_state": {"method": "r²SCAN", "program": "our DFT code", "energy_above_hull_meV_per_atom": 8, "magnetic_order": "none"}, "notes_on_the_results": {"notes": ["VASP then ran HSE06 on two of the defect's structures and on the perfect cell, with the atoms held. Those are the states that were stable in r²SCAN or might become so, and the hybrid hasn't tested any other charge. The valence-band top is the perfect cell's highest level, moved by r²SCAN's step from its k-point to the true top, and the gap of 5.1 eV is HSE06's by our DFT code.", "The study in r²SCAN has these doubts. A hole traps itself beside it by 0.16 eV, and in the perfect crystal by 0.31 eV, so the defect hardly binds it, and the energy and levels at a charge of +1 aren't counted. The hybrid ran only on its structures, so a level beside a charge of +1 isn't settled here either.", "The defect is neutral at every Fermi level, with no level found in the gap. No positive state was found to be stable in the gap (though the crossing (+1/0) lies only 0.19 eV inside the valence band). No negative state was found to be stable in the gap.", "Counting from the valence-band top, the study from r²SCAN's energies, in the same gap, has (+1/0) at 0.16 eV. That study's energy at a charge of +1 isn't plain r²SCAN's, whose self-interaction tends to spread a carrier. The trapped hole's energy is taken from its orbital, as calculated in the same structure without that carrier. Not all of that study's levels are settled.", "At a charge of 0, it has 6 O at 1.99 Å, where Al had 6 O at 1.92 Å.", "HSE06 often makes so wide a gap too narrow, by a few tenths of an eV or, in the widest, by over 2 eV, so levels may lie further from one edge or both than is given, and one just inside the true gap may be missed."], "on_the_method": {"known_error": "This sort of defect wasn't checked systematically, but donors' levels deeper than 0.1 eV were 0.3 eV from measured ones on average, and anion vacancies' 0.5 eV."}}, "run_times": {"this_property": ["Our DFT code, r²SCAN single point (14 atoms, 4×4×4 k-mesh): 5 s on 4 vCPUs (Intel Xeon 6975P-C).", "Our DFT code, HSE06 single point with band energies (14 atoms, 48 k-points, bands at 2 k-points): 25 s on 16 vCPUs (Intel Xeon).", "Our DFT code, r²SCAN single point with band energies (14 atoms, 5×5×5 k-mesh, bands at 4 k-points): 9 s on 4 vCPUs (Intel Xeon 6975P-C).", "Our DFT code, r²SCAN DFPT Γ-point phonons, permittivity and Born charges with their ground state (14 atoms, 4×4×4 k-mesh, further k-points of its own for the field's response): 63 s on 4 vCPUs (Intel Xeon 6975P-C).", "pydefect, finite-size charge corrections, 17 runs: 2 to 4 s each on 4 vCPUs (AMD EPYC), summing to 42 s.", "Its runs, timed or not, include those on the perfect crystal, and the semilocal search for the defect's structures."]}}